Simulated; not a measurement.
{"formula": "Ba2YTaO6", "space_group": "I4/m", "property": "band gap under pressure", "method": {"name": "r²SCAN, from cells of slightly less and more volume with the shape and atoms relaxed, at 0 K", "program": "dft", "known_error": "In our tests of r²SCAN on nine mostly stiff crystals without moments, the gap's dE/d ln V was on average 1.0 eV from the measured one and its dE/dP 7 meV per GPa, though a soft crystal's error per GPa can be many times that."}, "notes": ["The slopes leave out spin–orbit coupling, which can change them.", "The remaining notes are on the crystal's structure and ground state.", "In a wide-gap oxide of Ti, V, Nb, Ta, Mo or W, the gap in r²SCAN is typically 0 to 15% below the measured edge of absorption, by our tests."], "caution": "Some of these results are doubtful; see the notes after them.", "structure": {"cell": {"a": 5.965, "c": 8.48}, "sites": [["Ba", "4d", 0, 0.5, 0.25], ["Y", "2a", 0, 0, 0], ["Ta", "2b", 0, 0, 0.5], ["O", "4e", 0, 0, 0.2645], ["O", "8h", 0.2394, 0.29, 0]], "relaxed_in": "r²SCAN", "starting_structure": "a calculated one from the Materials Project"}, "values": {"gap_slope_with_pressure_meV_per_GPa": null, "gap_slope_with_log_volume_eV": null, "least_direct_gap_slope_with_log_volume_eV": -3.53, "hydrostatic_bulk_modulus_GPa": 146}, "measured": ["Measured on Ba2YTaO6 (Fm-3m): bulk modulus 157 GPa (powder, synchrotron X-ray diffraction in a diamond anvil cell)."], "ground_state": {"method": "r²SCAN", "program": "dft", "energy_above_hull_meV_per_atom": 0, "band_gap_eV": 4.09, "band_gap_with_spin_orbit_eV": 4.02, "magnetic_order": "none"}, "notes_on_the_results": {"notes": ["With 2% less and more volume (steps of 0.02 in ln V), and the shape and atoms relaxed, the pressure changes by +3.04 and −2.79 GPa, which is a bulk modulus of 146 GPa. Each 1% of volume changes a by 0.36% and c by 0.29%.", "The r²SCAN gap changes by +55 meV when squeezed and by −65 meV when stretched. Those make no single slope, as the top of the valence bands moves to another k-point when stretched. The squeezed side alone gives a dE/d ln V of −2.76 eV and the stretched side −3.26, and neither counts as a result.", "The least direct gap changes by +72 meV when squeezed and by −69 meV when stretched, so its dE/d ln V is −3.53 eV and its dE/dP is 24.2 meV per GPa.", "Its elastic constants didn't settle whether the structure is mechanically stable, and these results are for it with its symmetry kept."]}, "run_times": {"this_property": ["r²SCAN relaxation in a fixed cell, 5 runs (10 atoms, 245 k-points): from 4 s (1 step) to 19 s (4 steps) on 16 vCPUs (AMD EPYC), summing to 45 s.", "r²SCAN single point with band energies, 3 runs (10 atoms, 4×4×4 k-mesh, bands at 45 k-points): 7 to 10 s each on 4 vCPUs (AMD EPYC), summing to 26 s.", "Together these used 14 vCPU-minutes."]}}